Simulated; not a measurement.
{"step": "TiF4* → TiF3* + F*", "covered_by": "CH3*, 10 in the cell, or 7.1 a nm²", "face": "Al₃Ti(110)", "about": "Part of a network of reactions for the thermal atomic layer deposition of Al3Ti on itself. The slab was cut from the crystal at rev-vdW-DF2's lattice (a = 3.833, c = 8.610 Å), and is 8.1 Å thick, with its lowest 57% of atoms held and Al outermost. In rev-vdW-DF2 it had the lowest surface energy of 23 endings of 9 low-index faces that aren't polar, each in its smallest cell, at chemical potentials midway between those of the film's equilibria with its two neighbouring solids. In rev-vdW-DF2's tests of this slab with Cl, CO and an adatom, a finer k-mesh than the energies' moved an energy of adsorption by up to 0.03 eV (1.9%), a wider cell (where the site was the same) by 0.007 eV (0.5%), and more held layers by 0.07 eV (4.5%), where the percentages are of those energies' mean size.", "method": "Plane-wave PAW DFT in our DFT code. rev-vdW-DF2 made the structures and vibrations, from starts that learned potentials proposed, and r²SCAN+rVV10, optB88-vdW and RPBE are single points on those structures. optB88-vdW is close kin to rev-vdW-DF2, so their agreement shows little. RPBE has no dispersion, so it binds large fragments too weakly, to the slab and to each other. A star marks what is adsorbed. Energies are electronic, with no zero-point energy unless they say so. PET-MAD ran with D3 dispersion. The slab is Al66Ti18, with its lowest 48 atoms held, in a cell of 1.40 nm² by 25 Å, with a dipole correction. Its k-mesh is 2×2 shifted for structures and 3×3 shifted for energies, which are extrapolated from a Gaussian smearing of 0.2 eV. Each energy had a search for lower electronic states. rev-vdW-DF2's also tested for a magnet, and the other methods have spin only where it found one. In a bond or a structure the slab's atoms are marked (s) and the layer's (l), and z is from the slab's highest atom under the layer alone. Atoms count as bonded within 1.22 times the sum of their covalent radii plus 0.1 Å, and hollows of different stacking aren't told apart. Wavenumbers are with the slab held still, so by the reduced mass the stretch of a bond to one of its atoms is too low, by up to about half where that atom is much the lighter. The layer is held still too, so the stretch of a heavy atom's bond to one of its light atoms can be several times too low. The layer's copies are spectators, and whatever the equation names is added to them. Every structure has that same count, which stay whole on the slab but are arranged anew, and its energy is taken against the layer alone, as its own search arranged it, which needn't be the lowest way. What is added can squeeze the spectators into the rest of a small cell, which can cost more than on a wide face at this coverage. Only a metal atom that is added, bare or in a complex, may bond to spectators, and not if one of its ligands is their like. Any other bond to one counts as another species, and so as another step. Whether such a layer would form, or last at a process's temperature, isn't tested here. Each reactant and product is at its lowest found, in a cell of its own with the whole layer. But TiF4* was sought by landing the free molecule, so a lower form may lie behind a barrier. A path may pass through such a form, and the values still count from the given one.", "the_layer_alone_in_rev-vdW-DF2": {"copies_by_their_bonds": {"C to 1 Al": 10}}, "search": "The learned potential PET-MAD began 18 scans and 40 guesses with the bonds half made, tried tops in 112 further arrangements of the spectators, and refined the lowest. DFT tried 3 of its lowest paths, and a lower one may exist. Moves between sites, of the spectators too, are taken to be faster than the step.", "known_errors": ["Against 15 barriers of small molecules on Ru, Rh, Ir and NiAl, derived from measurements (three are those of functionals that match molecular beams, one of them RPBE), the mean absolute error was 0.41 eV (46% of the mean size) in rev-vdW-DF2, 0.50 (55%) in r²SCAN+rVV10, 0.35 (39%) in optB88-vdW and 0.16 (18%) in RPBE. On average rev-vdW-DF2 put the 7 from the gas 0.56 eV (77%) too low, the 5 splittings on the surface 0.29 eV (31%) too low and the 3 recombinations 0.28 eV (22%) too high. In rev-vdW-DF2, 29 differences between them of over 0.2 eV (0.87 on average) were 58% off, and 86% had the right sign. So rev-vdW-DF2 missed our pass mark (0.2 eV and 25%, with differences under 50% off and 85% right in sign). RPBE met it. Trends between faces are barely tested. No measured case had a halogen, a precursor or a large ligand, or was on Mo or a silicide.", "In all 26 whole reactions that were checked against tabulated enthalpies (of metal halides, carbonyls and RuO₄), all four methods put the way from the gaseous precursor to the film too far uphill, by a mean 1.6 to 1.9 eV a molecule (47% to 57% of the mean size). Their spread doesn't show this error, and how it's shared among the steps is unknown.", "That check is of clean faces. Among spectators only two values were checked, water's binding among O on Ru and CO's barrier to burning among O on Rh (with 0.44 of a layer, against the measured 0.5), and the mean absolute error was 0.18 eV (20% of the mean size) in rev-vdW-DF2, 0.33 (37%) in r²SCAN+rVV10, 0.18 (21%) in optB88-vdW and 0.27 (30%) in RPBE. These are too few for a pass.", "A lower arrangement may exist. A fragment that is no step's reactant has seldom had such a start.", "Of 161 random states and tops on covered faces, a search twice as long from another seed found one lower by over 0.1 eV for 29 (18%), by 1.12 eV at most, and only a higher one for 25. It found one for 1 of the 2 that had none.", "In 14 random cases with no spin in the narrower cells, VASP's r²SCAN+rVV10 gave the saddles' heights over their two ends within 0.008 eV of this program's on average (1.0% of their mean size), and 0.04 eV at worst."], "outcome": "The top is a saddle that was converged on DFT's forces, with a negative curvature along its mode. DFT relaxations from its two sides gave the structures before and after it. Those could stop at 0.05 eV/Å, so either may be a shelf and no true minimum.", "top_above_the_reactants_eV": {"covered": {"rev-vdW-DF2": 1.16, "r²SCAN+rVV10": 0.99, "optB88-vdW": 1.33, "RPBE": 1.27, "range": "0.34 eV, 29% of their mean size (0.34 eV without RPBE)"}, "clean": {"rev-vdW-DF2": 1.02, "r²SCAN+rVV10": 1.17, "optB88-vdW": 1.03, "RPBE": 0.93}}, "top_above_the_free_molecule_eV": {"covered": {"r²SCAN+rVV10": -0.8, "optB88-vdW": -0.15, "RPBE": 1.55, "signs": "differ, but only by RPBE's"}, "clean": {"rev-vdW-DF2": -1.32, "r²SCAN+rVV10": -1.52, "optB88-vdW": -1.45, "RPBE": -0.31}}, "rise_of_the_top_from_the_clean_face_eV": {"r²SCAN+rVV10": 0.72, "optB88-vdW": 1.3, "RPBE": 1.85, "signs": "agree"}, "entrance": {"about": "A rough estimate of what it costs to get through the layer. PET-MAD pressed the molecule through the layer onto the slab and lifted it off in several ways, and DFT relaxed only the highest point of the lowest one or two, with the height of its centre held and springs that keep its bonds from stretching far, which can raise it. A point whose layer then moved by over 0.8 Å is passed over, so the easiest way in may be lower. It lay 3.0 Å from the slab. That is no saddle, it includes any rearranging of the layer, and the factor has no entropy. The layer moved by up to 0.3 Å in that relaxation, so a point further in may lie higher.", "above_the_free_molecule_eV": {"rev-vdW-DF2": 0.47, "r²SCAN+rVV10": 0.15, "optB88-vdW": 0.42, "RPBE": 1.91, "range": "1.76 eV, 239% of their mean size (0.32 eV without RPBE)", "signs": "agree"}, "°C": [200, 300, 400], "log10_Boltzmann_factor": {"rev-vdW-DF2": [-5.0, -4.2, -3.5], "r²SCAN+rVV10": [-1.6, -1.3, -1.1], "optB88-vdW": [-4.5, -3.7, -3.2], "RPBE": [-20.4, -16.8, -14.3], "range": [18.8, 15.5, 13.2], "range_without_RPBE": [3.4, 2.9, 2.4]}}, "rates": {"about": "By transition-state theory, at kT/h over the highest in free energy of the top and the two sides, with no tunnelling, diffusion or count of equivalent paths. Where two fragments meet, a constant is per site, and is to be multiplied by both coverages. The adsorbate's atoms vibrate harmonically on a rigid slab, with imaginary modes and those under 50 cm⁻¹ raised to that, which understates the entropy of what is loosely bound. They leave out the layer's own vibrations and the entropy of its arrangements. The products apart have no energy here, so no rise to them is counted.", "°C": [200, 300, 400], "forward": {"rev-vdW-DF2_zero_point_change_to_the_top_eV": 0.0, "rev-vdW-DF2_prefactor_over_the_top_at_300_°C_per_s": "2.4e+12", "log10_rate_constant_per_s": {"rev-vdW-DF2": [0.0, 2.2, 3.7], "r²SCAN+rVV10": [1.8, 3.7, 5.0], "optB88-vdW": [-1.7, 0.7, 2.5], "RPBE": [-1.1, 1.2, 2.9], "range": [3.5, 3.0, 2.5], "range_without_RPBE": [3.5, 3.0, 2.5]}}, "from_the_gas": {"about": "Of an ideal gas that is trapped at every collision, and then either leaves or takes this step, on 15 sites a nm². It assumes a free way to where the path begins, which may be a ready hole in the layer, so the real chance may be orders of magnitude lower, as by the entrance's factor.", "collisions_per_site_and_s_at_10_Pa": [7300.0, 6600.0, 6100.0], "log10_chance_per_collision_if_the_way_in_is_free": {"rev-vdW-DF2": [-3.4, -3.7, -3.8], "r²SCAN+rVV10": [0.0, 0.0, -0.1], "optB88-vdW": [-4.2, -4.3, -4.3], "RPBE": [-22.2, -19.1, -17.0], "range": [22.2, 19.1, 16.9], "range_without_RPBE": [4.2, 4.3, 4.2]}}}, "in_rev-vdW-DF2": {"apart": {"TiF4*": "Ti to 3 Al and 1 Ti; F to 1 Al (×3)"}, "along_the_path": {"before": {"eV_against_the_top_on_the_structures_mesh": -1.16, "parting_Ti1–F2_Å": 2.04, "bonded": "Ti to 3 Al and 1 Ti; F to 1 Al (×3)"}, "top": {"eV_against_the_top_on_the_structures_mesh": 0.0, "parting_Ti1–F2_Å": 2.47, "bonded": "Ti to 4 Al and 1 Ti; F to 1 Al (×3); Ti to a spectator's C"}, "after": {"eV_against_the_top_on_the_structures_mesh": -0.1, "parting_Ti1–F2_Å": 3.16, "bonded": "Ti to 4 Al and 1 Ti; F to 1 Al (×3); Ti to a spectator's C"}}, "at_the_top": {"bonds_to_the_slab_Å": {"Ti1–Ti(s)": [2.79], "Ti1–Al(s)": [2.83, 2.88, 2.91, 3.01], "F2–Al(s)": [1.75], "F4–Al(s)": [1.83], "F5–Al(s)": [1.86]}, "own_bonds_Å": {"Ti1–F2": 2.47, "Ti1–F3": 1.8, "Ti1–F4": 2.06, "Ti1–F5": 2.0}, "bader_charge_e": -1.75, "bader_charges_e": {"Ti1": 1.49, "F2": -0.89, "F3": -0.66, "F4": -0.86, "F5": -0.83}, "work_function_eV": {"the_layer_alone": 4.74, "with_it": 4.66}, "wavenumbers_cm-1": "44i 95 127 148 177 216 259 281 297 300 350 401 434 489 640", "to_the_nearest_spectators_Å": ["Ti1–C(l) 2.64", "F2–H(l) 2.18", "F5–H(l) 2.26", "F4–H(l) 2.29"], "structure_Å": "Ti1 0.00 0.00 1.22; F2 -0.67 -2.37 1.39; F3 -1.59 -0.09 2.07; F4 1.63 1.26 1.37; F5 1.51 -1.29 1.45; Ti(s) 0.06 -0.07 -1.56; Al(s) -1.25 -2.30 -0.25; Al(s) 1.48 1.93 -0.33; Al(s) 1.49 -2.02 -0.25; Al(s) -1.18 2.18 -0.13; C(l) -0.63 2.49 1.85; H(l) -2.66 -2.31 2.27; H(l) 2.99 -2.78 2.29; H(l) 2.99 3.03 1.90"}}, "notes": ["In RPBE the reactant lies above the free molecule at this structure, so barriers and rates from that state mean little there."], "doubts": ["Some of these results are doubtful; see the notes after them."], "notes_on_the_results": {"doubts": ["TiF4*, with the layer, moves an atom of the slab by about 1.78 Å, so it doesn't simply lie on the face as that was cut.", "In rev-vdW-DF2 4 of 8 starts of TiF4* didn't stay as they were. The lowest of those moved an atom of the surface by 1.9 Å, 0.06 eV below the given state, which may be short-lived.", "The layer itself may not last. In rev-vdW-DF2 a structure of it in which one of the slab's atoms left its site lay 0.38 eV lower, and was set aside."]}, "run_times": ["a search for a fragment's layers with the learned potential PET-MAD (172 atoms): 10,396 s on 16 vCPUs (AMD EPYC).", "anneals by molecular dynamics, and relaxations with a learned potential, and not DFT (124 atoms): 43 s on one shared H100.", "relaxations with a learned potential, and not DFT (124 atoms): 2 s on one shared H100.", "rev-vdW-DF2 relaxation of a slab in our DFT code, 5 runs (124 atoms): 133 to 323 s each on 16 vCPUs (AMD EPYC, Intel Xeon).", "rev-vdW-DF2 single point on a slab in our DFT code, with a search for lower electronic states, 3 runs (124 to 129 atoms): 46 to 283 s each on 16 vCPUs (AMD EPYC, Intel Xeon).", "a search for a fragment's poses with the learned potential PET-MAD (89 atoms): 712 s on 16 vCPUs (Intel Xeon).", "a search for a step's saddles with the learned potential PET-MAD, 2 runs (89 to 129 atoms): 366 to 2,979 s each on 16 vCPUs (AMD EPYC, Intel Xeon).", "a search for a fragment's poses among spectators with the learned potential PET-MAD (129 atoms): 934 s on 16 vCPUs (AMD EPYC).", "rev-vdW-DF2 search for a saddle and its ends in our DFT code, with the learned potential PET-MAD choosing the steps (129 atoms): 1,253 s on 16 vCPUs (AMD EPYC).", "r²SCAN+rVV10 single point on a slab in our DFT code, with a search for lower electronic states, 2 runs (124 to 129 atoms): 114 to 142 s each on 16 vCPUs (AMD EPYC).", "optB88-vdW single point on a slab in our DFT code, with a search for lower electronic states, 2 runs (124 to 129 atoms): 52 to 54 s each on 16 vCPUs (AMD EPYC).", "RPBE single point on a slab in our DFT code, with a search for lower electronic states, 2 runs (124 to 129 atoms): 38 to 50 s each on 16 vCPUs (AMD EPYC).", "rev-vdW-DF2 force constants of an adsorbate by finite differences in our DFT code (129 atoms): 349 s on 16 vCPUs (AMD EPYC)."]}